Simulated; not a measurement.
{"layers_of": "H", "formula": "H", "series": "Only the coverage changes.", "face": "Al₃Ti(110)", "about": "Part of a network of reactions for the thermal atomic layer deposition of Al3Ti on itself. The slab was cut from the crystal at rev-vdW-DF2's lattice (a = 3.833, c = 8.610 Å), and is 8.1 Å thick, with its lowest 57% of atoms held and Al outermost. In rev-vdW-DF2 it had the lowest surface energy of 23 endings of 9 low-index faces that aren't polar, each in its smallest cell, at chemical potentials midway between those of the film's equilibria with its two neighbouring solids. In rev-vdW-DF2's tests of this slab with Cl, CO and an adatom, a finer k-mesh than the energies' moved an energy of adsorption by up to 0.03 eV (1.9%), a wider cell (where the site was the same) by 0.007 eV (0.5%), and more held layers by 0.07 eV (4.5%), where the percentages are of those energies' mean size.", "method": "Plane-wave PAW DFT in our DFT code. rev-vdW-DF2 made the structures and vibrations, from starts that learned potentials proposed, and r²SCAN+rVV10, optB88-vdW and RPBE are single points on those structures. optB88-vdW is close kin to rev-vdW-DF2, so their agreement shows little. RPBE has no dispersion, so it binds large fragments too weakly, to the slab and to each other. A star marks what is adsorbed. Energies are electronic, with no zero-point energy unless they say so. PET-MAD ran with D3 dispersion. The slab is Al66Ti18, with its lowest 48 atoms held, in a cell of 1.40 nm² by 22.5 Å, with a dipole correction. Its k-mesh is 2×2 shifted for structures and 3×3 shifted for energies, which are extrapolated from a Gaussian smearing of 0.2 eV. Each energy had a search for lower electronic states. rev-vdW-DF2's also tested for a magnet, and the other methods have spin only where it found one. Each layer is the lowest that was found with every copy whole and touching the slab, and with no atom of the slab over about 1.8 Å from its site. It has to repeat with the cell, so an order that doesn't fit is missed. Copies may not come within bonding distance, of about 1.25 single bonds, except by metal, Si or B atoms, or as bare P. Nothing here tests a layer against breaking up, or against a compound of the film.", "known_errors": ["Against 9 binding energies of H, O and small molecules on Ru, Rh and Ir, derived from measurements, the mean absolute error was 0.33 eV (29% of the mean size) in rev-vdW-DF2, 0.49 (43%) in r²SCAN+rVV10, 0.33 (29%) in optB88-vdW and 0.29 (25%) in RPBE. In rev-vdW-DF2, all of them were too strong. RPBE's error is mostly that of NH₃ and two alkanes, which it binds too weakly or not at all. In rev-vdW-DF2, 7 differences between them of over 0.2 eV (0.61 on average) were 25% off, and 100% had the right sign. So rev-vdW-DF2 missed our pass mark (0.2 eV and 25%, with differences under 50% off and 85% right in sign). Trends between faces are barely tested. No measured case had a halogen, a precursor or a large ligand, or was on Mo or a compound.", "Against the 7 densest layers seen in vacuum on Ru and Rh, the mean absolute error was 0.10 of a layer (17% of the mean size) in rev-vdW-DF2, 0.14 (23%) in r²SCAN+rVV10, 0.10 (17%) in optB88-vdW and 0.08 (14%) in RPBE. Ours end where one more molecule binds by under 30 kT, partly at assumed temperatures, and Cl's and Br's were 56% and 31% too dense in rev-vdW-DF2, though slow sticking may limit the measured ones. Against 2 measured falls of binding with coverage on Ru, the mean absolute error was 0.18 eV (41% of the mean size) in rev-vdW-DF2, 0.15 (34%) in r²SCAN+rVV10, 0.18 (40%) in optB88-vdW and 0.07 (16%) in RPBE. So rev-vdW-DF2 met our pass mark (20% in the layers, and 0.2 eV and 50% in the falls). No measured case was of a large ligand, or on Mo or a compound.", "For 42 random fragments and faces, a search twice as long from another seed differed by 0.010 eV a copy on average over 216 counts (4% of their mean change with coverage), and 0.24 at worst, where no atom of the slab had moved by over 0.8 Å. Where one had, it was 0.037 eV a copy on average over 69 counts (11% of their mean change with coverage), and 0.23 at worst.", "In 54 random cases with no spin in the narrower cells, VASP's r²SCAN+rVV10 gave the changes in a copy's mean energy with coverage within 0.011 eV of this program's on average (2.4% of their mean size), and 0.05 eV at worst."], "search": "At each count the learned potential PET-MAD began 64 to 112 relaxations, of ordered and random arrangements and of changes to the lowest. Another learned potential also ranked the lowest, with short anneals. DFT relaxed up to 5 of each count, and a lower one may exist.", "reaction": "½ H2(g) → H*", "how_to_read": "A further copy's energy is the mean for those added since the row before. Structures have z from the clean slab's highest atom. Only the last listed copy vibrates, with everything else still, and it needn't be a typical one.", "clean_face_in_rev-vdW-DF2": {"sides_Å": [[10.84, 0.0], [-2.71, 12.91]], "repeats_of_its_smallest_cell": 6, "work_function_eV": 4.3, "highest_atoms_Å": "Ti 2.71 0.00 -1.28; Ti 8.13 0.00 -1.28; Ti 5.42 4.30 -1.28; Ti 0.00 4.30 -1.28; Ti 2.71 8.61 -1.28; Ti 8.13 8.61 -1.28; Al 5.42 0.00 -1.10; Al 0.00 0.00 -1.10; Al 8.13 4.30 -1.10; Al 2.71 4.30 -1.10; Al 5.42 8.61 -1.10; Al 0.00 8.61 -1.10; Al 4.06 2.15 0.00; Al 9.49 2.15 0.00; Al 6.78 6.46 0.00; Al 1.36 6.46 0.00; Al 4.07 10.76 0.00; Al -1.36 10.76 0.00; Al 6.78 2.15 0.00; Al 1.35 2.15 0.00; Al -1.36 6.46 0.00; Al 4.07 6.46 0.00; Al 6.78 10.76 0.00; Al 1.36 10.76 0.00"}, "layers": [{"copies": 1, "per_nm²": 0.7, "each_further_copy_eV": {"rev-vdW-DF2": -0.15, "r²SCAN+rVV10": -0.18, "optB88-vdW": -0.14, "RPBE": 0.01, "range": "0.19 eV, 158% of their mean size (0.04 eV without RPBE)", "signs": "too near zero to tell"}, "in_rev-vdW-DF2": {"copies_by_their_bonds": {"H to 2 Al and 1 Ti": 1}, "bonds_to_the_slab_Å": {"H–Al": "1.85 to 1.90", "H–Ti": "1.89"}, "mean_bader_charge_e": -0.88, "work_function_eV": 4.27, "largest_move_of_a_slab_atom_Å": 0.14, "the_last_copy's_wavenumbers_cm-1": "732 802 1174", "structure_Å": "H 1.40 12.51 0.02"}}, {"copies": 6, "per_nm²": 4.3, "each_further_copy_eV": {"rev-vdW-DF2": -0.11, "r²SCAN+rVV10": -0.14, "optB88-vdW": -0.11, "RPBE": 0.02, "range": "0.16 eV, of values near zero (0.03 eV without RPBE)", "signs": "too near zero to tell"}, "mean_of_all_copies_eV": {"rev-vdW-DF2": -0.12, "r²SCAN+rVV10": -0.15, "optB88-vdW": -0.12, "RPBE": 0.02}, "in_rev-vdW-DF2": {"copies_by_their_bonds": {"H to 1 Al and 1 Ti": 2, "H to 2 Al and 1 Ti": 2, "H to 2 Al": 2}, "bonds_to_the_slab_Å": {"H–Al": "1.75 to 1.92", "H–Ti": "1.82 to 1.87"}, "to_the_nearest_other_copy_Å": "2.21 to 2.31", "mean_bader_charge_e": -0.79, "work_function_eV": 4.23, "largest_move_of_a_slab_atom_Å": 0.33, "the_last_copy_is_bonded": "H to 2 Al", "the_last_copy's_wavenumbers_cm-1": "684 1024 1179", "structure_Å": "H 6.19 3.83 0.39; H 0.24 13.34 0.47; H 6.65 0.27 -0.05; H 5.33 1.71 1.18; H 4.04 3.75 -0.09; H 2.59 2.58 1.15"}}, {"copies": 9, "per_nm²": 6.4, "each_further_copy_eV": {"rev-vdW-DF2": -0.11, "r²SCAN+rVV10": -0.14, "optB88-vdW": -0.13, "RPBE": 0.01, "range": "0.15 eV, of values near zero (0.03 eV without RPBE)", "signs": "too near zero to tell"}, "mean_of_all_copies_eV": {"rev-vdW-DF2": -0.12, "r²SCAN+rVV10": -0.15, "optB88-vdW": -0.12, "RPBE": 0.02}, "in_rev-vdW-DF2": {"copies_by_their_bonds": {"H to 2 Al": 4, "H to 1 Al and 1 Ti": 3, "H to 2 Al and 1 Ti": 2}, "bonds_to_the_slab_Å": {"H–Al": "1.75 to 1.97", "H–Ti": "1.83 to 1.89"}, "to_the_nearest_other_copy_Å": "2.05 to 2.60", "mean_bader_charge_e": -0.79, "work_function_eV": 4.23, "largest_move_of_a_slab_atom_Å": 0.35, "the_last_copy_is_bonded": "H to 2 Al and 1 Ti", "the_last_copy's_wavenumbers_cm-1": "721 884 1254", "structure_Å": "H 6.25 3.72 0.32; H 0.46 13.19 0.45; H 7.62 0.53 0.46; H 5.32 1.64 1.18; H 4.08 3.71 -0.07; H 0.02 10.50 1.25; H 8.18 2.68 1.12; H 2.60 2.53 1.17; H -1.33 12.32 -0.03"}}, {"copies": 12, "per_nm²": 8.6, "each_further_copy_eV": {"rev-vdW-DF2": -0.13, "r²SCAN+rVV10": -0.17, "optB88-vdW": -0.11, "RPBE": -0.01, "range": "0.16 eV, 152% of their mean size (0.06 eV without RPBE)", "signs": "too near zero to tell"}, "mean_of_all_copies_eV": {"rev-vdW-DF2": -0.12, "r²SCAN+rVV10": -0.15, "optB88-vdW": -0.12, "RPBE": 0.01}, "in_rev-vdW-DF2": {"copies_by_their_bonds": {"H to 2 Al": 5, "H to 1 Al and 1 Ti": 4, "H to 2 Al and 1 Ti": 3}, "bonds_to_the_slab_Å": {"H–Al": "1.74 to 1.98", "H–Ti": "1.80 to 1.87"}, "to_the_nearest_other_copy_Å": "2.12 to 2.44", "mean_bader_charge_e": -0.8, "work_function_eV": 4.2, "largest_move_of_a_slab_atom_Å": 0.39, "the_last_copy_is_bonded": "H to 2 Al", "the_last_copy's_wavenumbers_cm-1": "646 948 1210", "structure_Å": "H 2.55 9.31 0.39; H 3.98 12.80 -0.09; H 11.73 4.94 0.29; H -2.36 8.29 0.49; H 2.75 -0.79 0.35; H 5.34 3.50 0.34; H 5.51 1.54 1.13; H 7.95 6.08 1.19; H 0.01 10.15 1.13; H 2.75 11.34 1.13; H 9.46 4.90 -0.07; H -0.16 6.92 1.26"}}, {"copies": 15, "per_nm²": 10.7, "each_further_copy_eV": {"rev-vdW-DF2": -0.09, "r²SCAN+rVV10": -0.13, "optB88-vdW": -0.1, "RPBE": 0.03, "range": "0.16 eV, of values near zero (0.04 eV without RPBE)", "signs": "too near zero to tell"}, "mean_of_all_copies_eV": {"rev-vdW-DF2": -0.11, "r²SCAN+rVV10": -0.15, "optB88-vdW": -0.11, "RPBE": 0.02}, "in_rev-vdW-DF2": {"copies_by_their_bonds": {"H to 2 Al": 7, "H to 1 Al and 1 Ti": 4, "H to 2 Al and 1 Ti": 4}, "bonds_to_the_slab_Å": {"H–Al": "1.73 to 2.02", "H–Ti": "1.81 to 1.89"}, "to_the_nearest_other_copy_Å": "2.06 to 2.77", "mean_bader_charge_e": -0.8, "work_function_eV": 4.21, "largest_move_of_a_slab_atom_Å": 0.37, "the_last_copy_is_bonded": "H to 2 Al and 1 Ti", "the_last_copy's_wavenumbers_cm-1": "720 825 1382", "structure_Å": "H 3.51 9.26 0.34; H 8.08 0.78 0.36; H -0.03 4.98 0.39; H 7.99 7.77 0.33; H 0.30 12.57 0.48; H 5.56 3.58 0.38; H 5.35 1.56 1.16; H 8.21 5.81 1.21; H -0.16 10.39 1.19; H 2.54 11.25 1.26; H 8.08 2.76 1.18; H 0.00 7.04 1.07; H 7.99 11.04 1.22; H 1.25 9.11 -0.10; H -1.31 9.05 -0.14"}}, {"copies": 18, "per_nm²": 12.9, "each_further_copy_eV": {"rev-vdW-DF2": -0.08, "r²SCAN+rVV10": -0.09, "optB88-vdW": -0.1, "RPBE": 0.06, "range": "0.16 eV, of values near zero (0.02 eV without RPBE)", "signs": "differ, but only by RPBE's"}, "mean_of_all_copies_eV": {"rev-vdW-DF2": -0.11, "r²SCAN+rVV10": -0.14, "optB88-vdW": -0.11, "RPBE": 0.02}, "in_rev-vdW-DF2": {"copies_by_their_bonds": {"H to 2 Al": 9, "H to 1 Al and 1 Ti": 6, "H to 2 Al and 1 Ti": 3}, "bonds_to_the_slab_Å": {"H–Al": "1.74 to 1.94", "H–Ti": "1.82 to 1.88"}, "to_the_nearest_other_copy_Å": "2.18 to 2.77", "mean_bader_charge_e": -0.78, "work_function_eV": 4.22, "largest_move_of_a_slab_atom_Å": 0.45, "the_last_copy_is_bonded": "H to 2 Al", "the_last_copy's_wavenumbers_cm-1": "546 887 1132", "structure_Å": "H 8.32 11.24 1.27; H 8.91 0.60 0.36; H 2.89 11.09 1.18; H 7.27 9.22 0.34; H 9.53 9.28 -0.13; H 6.77 0.47 -0.04; H 2.28 8.42 0.47; H -0.28 12.73 0.47; H 0.07 1.57 1.13; H 8.09 2.67 1.20; H 5.35 1.67 1.16; H 2.82 6.10 1.24; H 0.22 10.36 1.20; H 5.74 3.83 0.47; H 10.41 3.79 0.46; H 1.36 4.89 -0.11; H 2.67 2.52 1.15; H 0.03 6.80 1.24"}}, {"copies": 21, "per_nm²": 15.0, "each_further_copy_eV": {"rev-vdW-DF2": -0.08, "r²SCAN+rVV10": -0.13, "optB88-vdW": -0.08, "RPBE": 0.06, "range": "0.19 eV, of values near zero (0.05 eV without RPBE)", "signs": "differ, but only by RPBE's"}, "mean_of_all_copies_eV": {"rev-vdW-DF2": -0.1, "r²SCAN+rVV10": -0.14, "optB88-vdW": -0.11, "RPBE": 0.03}, "in_rev-vdW-DF2": {"copies_by_their_bonds": {"H to 2 Al": 10, "H to 2 Al and 1 Ti": 6, "H to 1 Al and 1 Ti": 5}, "bonds_to_the_slab_Å": {"H–Al": "1.74 to 1.98", "H–Ti": "1.79 to 1.90"}, "to_the_nearest_other_copy_Å": "1.76 to 2.75", "mean_bader_charge_e": -0.78, "work_function_eV": 4.16, "largest_move_of_a_slab_atom_Å": 0.46, "the_last_copy_is_bonded": "H to 2 Al", "the_last_copy's_wavenumbers_cm-1": "642 952 1178", "structure_Å": "H -0.04 1.53 1.14; H -0.28 5.21 0.29; H -1.52 12.34 -0.17; H 5.72 4.16 0.50; H 6.74 0.72 -0.19; H 10.69 3.46 0.33; H -0.22 10.31 1.22; H 2.54 11.18 1.22; H -0.01 7.12 1.13; H 7.94 11.10 1.24; H 5.35 6.80 1.19; H 8.00 2.55 1.28; H 5.82 12.70 0.50; H 1.26 9.08 -0.09; H 8.59 8.41 0.48; H 6.66 9.19 -0.21; H 3.47 9.05 0.35; H 5.26 10.38 1.18; H 3.27 -0.33 0.49; H 8.04 5.97 1.19; H 5.23 1.79 1.21"}}, {"copies": 24, "per_nm²": 17.1, "each_further_copy_eV": {"rev-vdW-DF2": -0.14, "r²SCAN+rVV10": -0.17, "optB88-vdW": -0.15, "RPBE": 0.02, "range": "0.19 eV, 158% of their mean size (0.03 eV without RPBE)", "signs": "too near zero to tell"}, "mean_of_all_copies_eV": {"rev-vdW-DF2": -0.11, "r²SCAN+rVV10": -0.14, "optB88-vdW": -0.11, "RPBE": 0.03}, "in_rev-vdW-DF2": {"copies_by_their_bonds": {"H to 2 Al": 11, "H to 1 Al and 1 Ti": 8, "H to 2 Al and 1 Ti": 5}, "bonds_to_the_slab_Å": {"H–Al": "1.72 to 1.95", "H–Ti": "1.79 to 1.90"}, "to_the_nearest_other_copy_Å": "1.76 to 2.50", "mean_bader_charge_e": -0.78, "work_function_eV": 4.11, "largest_move_of_a_slab_atom_Å": 0.52, "the_last_copy_is_bonded": "H to 1 Al and 1 Ti", "the_last_copy's_wavenumbers_cm-1": "428 1014 1398", "structure_Å": "H 7.92 11.06 1.26; H 2.52 11.00 1.26; H 5.46 1.68 1.18; H 3.95 4.89 -0.19; H 9.42 4.88 -0.08; H 7.96 6.09 1.28; H 2.61 6.17 1.26; H 0.64 12.22 0.38; H 5.90 12.30 0.46; H 2.45 0.85 0.40; H 7.78 0.94 0.33; H -0.24 10.21 1.27; H 5.23 10.19 1.23; H 8.23 2.85 1.16; H 2.86 2.82 1.13; H 5.75 3.97 0.50; H 5.26 6.85 1.26; H -0.18 6.96 1.27; H -2.30 8.66 0.52; H 2.93 8.67 0.51; H 6.63 8.05 -0.14; H 3.86 12.24 -0.22; H -1.51 12.18 -0.19; H 0.87 4.90 0.33"}}, {"copies": 30, "per_nm²": 21.4, "each_further_copy_eV": {"rev-vdW-DF2": 0.0, "r²SCAN+rVV10": -0.04, "optB88-vdW": -0.01, "RPBE": 0.15, "range": "0.19 eV, of values near zero (0.04 eV without RPBE)", "signs": "differ, but only by RPBE's"}, "mean_of_all_copies_eV": {"rev-vdW-DF2": -0.09, "r²SCAN+rVV10": -0.12, "optB88-vdW": -0.09, "RPBE": 0.05}, "in_rev-vdW-DF2": {"copies_by_their_bonds": {"H to 2 Al and 1 Ti": 13, "H to 2 Al": 11, "H to 1 Al and 1 Ti": 4, "H to 1 Al": 2}, "bonds_to_the_slab_Å": {"H–Al": "1.59 to 2.02", "H–Ti": "1.80 to 1.90"}, "to_the_nearest_other_copy_Å": "1.70 to 2.72", "copies_under_a_slab_atom": 1, "mean_bader_charge_e": -0.78, "work_function_eV": 4.34, "largest_move_of_a_slab_atom_Å": 0.69, "the_last_copy_is_bonded": "H to 1 Al and 1 Ti", "the_last_copy's_wavenumbers_cm-1": "498 1164 1474", "structure_Å": "H 4.65 5.13 0.30; H 1.27 8.74 -0.05; H 3.28 8.43 0.54; H 0.00 7.04 1.14; H 5.49 7.10 1.29; H 1.61 2.44 1.81; H -0.17 3.36 0.37; H 5.72 3.60 0.45; H 3.94 2.82 2.09; H 2.73 11.03 1.35; H 9.32 4.79 -0.12; H 6.88 5.07 -0.18; H 0.11 10.28 1.22; H 5.49 10.28 1.29; H -1.22 9.06 -0.12; H 7.64 8.64 0.54; H 8.19 6.22 1.30; H 2.98 1.25 0.22; H -0.34 1.29 1.09; H 5.43 11.04 -1.33; H 5.58 1.40 0.92; H 4.08 12.22 -0.07; H 1.57 12.53 -0.07; H 8.10 2.80 1.05; H -0.53 12.48 0.57; H 8.25 11.08 1.32; H 6.78 12.23 -0.09; H 8.09 0.76 0.35; H 2.68 6.08 1.23; H 0.57 4.89 0.44"}}, {"copies": 33, "per_nm²": 23.6, "mean_of_all_copies_eV": {"rev-vdW-DF2": -0.06, "r²SCAN+rVV10": -0.1, "optB88-vdW": -0.07, "RPBE": 0.07}, "in_rev-vdW-DF2": {"copies_by_their_bonds": {"H to 2 Al and 1 Ti": 12, "H to 2 Al": 10, "H to 1 Al and 1 Ti": 6, "H to 1 Al": 3, "H to 3 Al": 2}, "bonds_to_the_slab_Å": {"H–Al": "1.59 to 2.02", "H–Ti": "1.80 to 1.90"}, "to_the_nearest_other_copy_Å": "1.71 to 2.64", "copies_under_a_slab_atom": 3, "mean_bader_charge_e": -0.79, "work_function_eV": 4.57, "largest_move_of_a_slab_atom_Å": 1.45, "the_last_copy_is_bonded": "H to 1 Al and 1 Ti", "the_last_copy's_wavenumbers_cm-1": "592 686 1437", "structure_Å": "H 8.13 10.88 1.35; H 5.31 10.50 1.29; H 9.32 2.35 2.04; H 3.85 2.15 2.04; H 4.01 4.96 -0.11; H 9.45 4.92 -0.07; H 5.88 1.45 1.21; H 0.22 1.30 0.86; H 8.14 6.22 1.37; H 2.71 6.20 1.40; H 0.58 12.32 0.49; H 6.85 12.32 -0.26; H 1.21 -0.61 -0.14; H 8.14 0.92 0.33; H 2.61 11.07 1.28; H 6.80 8.81 2.29; H 7.99 3.20 0.37; H 2.62 3.18 0.37; H 6.74 4.91 -0.05; H 1.36 4.91 -0.07; H 5.38 6.78 1.31; H 0.02 6.89 1.28; H -0.12 10.19 1.15; H 3.32 8.62 0.55; H 1.33 8.93 0.00; H 8.49 8.61 0.49; H 4.09 12.32 -0.08; H -0.18 13.85 0.39; H 0.05 3.45 0.34; H 5.36 3.38 0.27; H 0.03 6.18 -1.19; H 5.46 11.13 -1.33; H 5.44 6.16 -1.26"}}], "denser_layers": "The search stopped at our limit of 24 copies a nm². The last rows may lie past any real saturation.", "whether_the_methods_agree_on_further_copies": {"margin_eV": 0.05, "on_each_member's_sign": {"agree": 0, "disagree": 2, "too_close_to_tell": 7}, "on_each_pair's_order": {"agree": 8, "disagree": 0, "too_close_to_tell": 28}}, "doubts": ["Some of these results are doubtful; see the notes after them."], "notes_on_the_results": {"doubts": ["With 33 in the cell, atoms of the slab move by up to 1.4 Å, which the listed structures don't show. So those energies include a lifting of atoms or a rebuilding of the face, which wasn't searched for itself. They can lie several eV a cell above the lowest, so no further copy's energy is listed between such a row and the next."]}, "run_times": ["a search for a fragment's layers with the learned potential PET-MAD (117 atoms): 3,284 s on 16 vCPUs (AMD EPYC).", "anneals by molecular dynamics, and relaxations with a learned potential, and not DFT, 10 runs (85 to 117 atoms): 100 to 150 s each on one shared H100.", "relaxations with a learned potential, and not DFT, 10 runs (85 to 117 atoms): 1 to 2 s each on one shared H100.", "rev-vdW-DF2 relaxation of a slab in our DFT code, 43 runs (84 to 117 atoms): 22 to 151 s each on 16 vCPUs (AMD EPYC, Intel Xeon).", "rev-vdW-DF2 single point on a slab in our DFT code, with a search for lower electronic states, 12 runs (84 to 117 atoms): 23 to 317 s each on 16 vCPUs (AMD EPYC, Intel Xeon).", "r²SCAN+rVV10 single point on a slab in our DFT code, with a search for lower electronic states, 11 runs (84 to 117 atoms): 108 to 152 s each on 16 vCPUs (AMD EPYC).", "optB88-vdW single point on a slab in our DFT code, with a search for lower electronic states, 11 runs (84 to 117 atoms): 40 to 65 s each on 16 vCPUs (AMD EPYC).", "RPBE single point on a slab in our DFT code, with a search for lower electronic states, 11 runs (84 to 117 atoms): 30 to 48 s each on 16 vCPUs (AMD EPYC).", "rev-vdW-DF2 force constants of an adsorbate by finite differences in our DFT code, 10 runs (85 to 117 atoms): 82 to 106 s each on 16 vCPUs (AMD EPYC)."]}